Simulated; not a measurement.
{"formula": "Eu6IO12", "space_group": "R-3", "property": "plasma frequency and Fermi velocity", "method": {"name": "r²SCAN", "program": "The DFT code and BoltzTraP2 26.3.1", "known_error": "In our tests on 28 metals, its plasma frequencies missed the measured ones by 13% in the median and were mostly too high, most of all in the magnets Fe and FeSn, at 1.7 and 2.6 times the measured."}, "notes": ["BoltzTraP2 interpolated the bands from 376 irreducible k-points. The sums over the Fermi surface are at 300 K, without spin–orbit coupling. The plasma frequency is Drude's, unscreened. All electrons are taken to have one mean free path λ, which isn't calculated. Correlations that make electrons heavier are left out.", "r²SCAN puts europium's filled 4f states too high, so the real crystal may be a semiconductor, with no Fermi surface.", "These are the figures of the magnetic order that is given, and can change much with that order.", "The remaining notes are on the crystal's structure and ground state.", "r²SCAN can make the volume of a compound of divalent Eu 5% too small. It also binds trivalent Eu too weakly, by about 0.6 eV for each Eu atom beyond its usual error, in our test against measurement.", "r²SCAN can choose the wrong magnetic order in a metal."], "caution": "The crystal's structure or ground state is in some doubt; see the notes after the results.", "values": {"plasma_frequency_eV": 0.45, "rms_fermi_velocity_1e5_m_per_s": 0.41, "resistivity_times_mean_free_path_1e-16_ohm_m2": 104, "lowest_plasma_frequency_eV": 0.32, "highest_plasma_frequency_eV": 0.51, "resistivity_times_mean_free_path_along_best_axis_1e-16_ohm_m2": 85.4, "resistivity_times_mean_free_path_along_worst_axis_1e-16_ohm_m2": 187, "spin_polarisation_of_current_percent": 100}, "structure": {"cell": {"a": 10.005, "c": 9.668}, "sites": [["Eu", "18f", 0.0423, 0.2517, 0.6455], ["I", "3a", 0, 0, 0], ["O", "18f", 0.0322, 0.227, 0.4029], ["O", "18f", 0.0435, 0.1765, 0.8921]], "relaxed_in": "r²SCAN", "starting_structure": "a guess, made by putting other elements into another crystal's structure, and relaxing or resizing it with learned potentials"}, "ground_state": {"method": "r²SCAN", "program": "dft", "energy_above_hull_meV_per_atom": 0, "magnetic_order": "ferromagnetic"}, "notes_on_the_results": {"notes": ["The plasma frequency is 0.51 eV in the ab plane and 0.32 along c, with a root mean square of 0.45.", "The resistivity times λ is 85.4 × 10⁻¹⁶ Ω m² in the ab plane and 187 along c, with a harmonic mean of 104.", "The mean plasma frequency is 0.45 eV for the majority spin and 0.00 eV for the minority spin, which add in squares. In these sums the two spins have 0.69 and 0.00 states per eV and atom. With one relaxation time, the current's spin polarisation is 100%, in favour of the majority spin.", "The remaining notes are on the crystal's structure and ground state.", "Its Eu has a moment of about 6 μB, which marks it as trivalent, or nearly so. The real trivalent ion has no moment in its ground state, since its orbital moment, which is left out here, cancels its spin. r²SCAN also puts its one empty majority-spin 4f level at or just above the Fermi level, which closes any real gap or makes it far too narrow.", "r²SCAN puts europium's filled 4f states too high, which often closes a gap, and then makes its magnetic order unreliable. In that functional the crystal's electrons nearly fill whole bands, so the real one may well be a semiconductor."]}, "run_times": {"this_property": ["r²SCAN single point with band energies, 8 runs (19 atoms, 8×8×8 k-mesh, spin-polarised): from 26 s (bands at 50 k-points) to 2.0 min (bands at 156 k-points) on 16 vCPUs, summing to 7.8 min.", "BoltzTraP2, band interpolation and Boltzmann transport, 3 runs (19 atoms, 9 bands): from 4 s (50 irreducible k-points) to 7 s (376 irreducible k-points) on 4 vCPUs (AMD EPYC), summing to 15 s.", "Together these used 2.1 vCPU-hours."]}}